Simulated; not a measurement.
{"material": "amorphous Y₀.₇La₀.₃O₀.₉₁N₀.₃₉ on GaN", "family": "amorphous insulators on GaN and silicon carbide", "design": {"channel": "GaN", "host": "Y", "guest": "La", "share": 0.3, "nitrogen": 0.3}, "what": "one periodic stack of amorphous Y₀.₇La₀.₃O₀.₉₁N₀.₃₉ and GaN(0001), with two interfaces", "formula": "Ga120La13Y30H18N139O45", "method": "Quenched from the melt with the learned potential PET-MAD, and partly relaxed in r²SCAN with the channel's inner planes held. The barriers use this stack's line-up, HSE06 edges for the channel, and dielectric-dependent PBE0 edges for the vibrating glass. The channel is two mirrored halves, whose backs are capped with hydrogen and face each other across a gap.", "check_against_measurements": {"summary": "Barriers for holes were compared with 18 photoemission values from three groups, mostly of simple oxides on GaN. A change of insulator within one group's values was 0.63 eV off, against 1.03 eV for predicting no change, but among the metal oxides alone it was hardly better than predicting no change. Barriers for electrons failed the same check (1.6 eV off, no better than no change), and oxynitrides, the interface's own dipole and the other properties are unchecked.", "properties": {"barrier for holes": {"bar": "missed, with an error in a change of 0.63 eV, where 0.5 was allowed and predicting no change gives 1.03", "least_change_taken_as_resolved": "0.65 eV"}}, "failed": {"barrier for electrons": "an error in a change of 1.63 eV, against a bar of 0.50 and 1.60 for predicting no change"}}, "known_limit": "Against 12 measured cases on GaN and SiC, ten of this method's conduction edges were within about 0.8 eV, as often high as low. MgO's was about 3 eV too low, and that of an oxide of Al and Ti 1.5 eV too high. So a change in the barrier for electrons between insulators was no better than predicting none.", "caveats": ["By our own rule, a cell is partly crystallised if its cations' strongest Bragg peak is over half a perfect crystal's. Glassy ones have 0.15 to 0.4 of it, and some lie between.", "The hybrid's gaps of these glasses can miss those of real films by about 2 eV either way. Silica's is 9.9 eV against a measured 8.9 (Afanas'ev and Stesmans, 2000), and MgO's barriers on GaN are 2.3 eV for holes and 0.1 for electrons, against a measured 1.2 and 2.8 (Supardan and colleagues, 2019)."], "quench_ps": 13.8, "partly_crystallised": false, "strongest_bragg_peak_of_the_cations": 0.383, "barriers_ev": {"electrons": 0.757, "holes": -0.547}, "r2scan_gap_at_one_k_point_ev": 0.194, "largest_force_left_ev_angstrom": 0.12, "structure_from_learned_potential": {"lattice_angstrom": [[9.567, 5.524, 0.0], [-9.567, 5.524, 0.0], [0.0, 0.0, 48.633]], "sites_fractional": [["Ga", 0.0173, 0.5363, 0.5771], ["Ga", 0.1585, 0.8209, 0.579], ["Ga", 0.0154, 0.999, 0.5797], ["Ga", 0.1642, 0.3354, 0.5696], ["Ga", 0.3411, 0.6622, 0.5765], ["Ga", 0.3412, 0.1902, 0.5764], ["Ga", 0.4866, 0.4767, 0.5785], ["Ga", 0.6688, 0.8343, 0.5707], ["Ga", 0.4902, 0.0052, 0.5796], ["Ga", 0.6773, 0.3342, 0.5766], ["Ga", 0.8235, 0.6617, 0.5791], ["Ga", 0.8401, 0.1703, 0.5794], ["N", 0.187, 0.6772, 0.5612], ["N", 0.3225, 0.0045, 0.5656], ["N", 0.166, 0.1695, 0.5626], ["N", 0.3359, 0.4962, 0.5621], ["N", 0.5024, 0.8401, 0.5655], ["N", 0.5144, 0.3346, 0.5612], ["N", 0.6539, 0.6578, 0.5651], ["N", 0.8424, 0.0017, 0.5659], ["N", 0.6683, 0.1608, 0.5656], ["N", 0.8386, 0.506, 0.5636], ["N", 0.994, 0.8262, 0.5645], ["N", 0.0011, 0.3475, 0.5653], ["Ga", 0.1686, 0.6681, 0.5224], ["Ga", 0.331, 1.0, 0.5246], ["Ga", 0.1667, 0.165, 0.5224], ["Ga", 0.3356, 0.5013, 0.5221], ["Ga", 0.4984, 0.8347, 0.5235], ["Ga", 0.5019, 0.3334, 0.5223], ["Ga", 0.6655, 0.6633, 0.5236], ["Ga", 0.8369, 0.0022, 0.5238], ["Ga", 0.666, 0.1655, 0.5245], ["Ga", 0.8336, 0.5009, 0.5236], ["Ga", 0.9994, 0.8319, 0.5243], ["Ga", 0.9982, 0.3357, 0.5233], ["N", 0.0, 0.5, 0.5104], ["N", 0.1667, 0.8333, 0.5104], ["N", 0.0, 0.0, 0.5104], ["N", 0.1667, 0.3333, 0.5104], ["N", 0.3333, 0.6667, 0.5104], ["N", 0.3333, 0.1667, 0.5104], ["N", 0.5, 0.5, 0.5104], ["N", 0.6667, 0.8333, 0.5104], ["N", 0.5, 0.0, 0.5104], ["N", 0.6667, 0.3333, 0.5104], ["N", 0.8333, 0.6667, 0.5104], ["N", 0.8333, 0.1667, 0.5104], ["Ga", 0.0, 0.5, 0.4701], ["Ga", 0.1667, 0.8333, 0.4701], ["Ga", 0.0, 0.0, 0.4701], ["Ga", 0.1667, 0.3333, 0.4701], ["Ga", 0.3333, 0.6667, 0.4701], ["Ga", 0.3333, 0.1667, 0.4701], ["Ga", 0.5, 0.5, 0.4701], ["Ga", 0.6667, 0.8333, 0.4701], ["Ga", 0.5, 0.0, 0.4701], ["Ga", 0.6667, 0.3333, 0.4701], ["Ga", 0.8333, 0.6667, 0.4701], ["Ga", 0.8333, 0.1667, 0.4701], ["N", 0.1667, 0.6667, 0.457], ["N", 0.3333, 1.0, 0.457], ["N", 0.1667, 0.1667, 0.457], ["N", 0.3333, 0.5, 0.457], ["N", 0.5, 0.8333, 0.457], ["N", 0.5, 0.3333, 0.457], ["N", 0.6667, 0.6667, 0.457], ["N", 0.8333, 1.0, 0.457], ["N", 0.6667, 0.1667, 0.457], ["N", 0.8333, 0.5, 0.457], ["N", 0.0, 0.8333, 0.457], ["N", 1.0, 0.3333, 0.457], ["Ga", 0.1667, 0.6667, 0.4167], ["Ga", 0.3333, 1.0, 0.4167], ["Ga", 0.1667, 0.1667, 0.4167], ["Ga", 0.3333, 0.5, 0.4167], ["Ga", 0.5, 0.8333, 0.4167], ["Ga", 0.5, 0.3333, 0.4167], ["Ga", 0.6667, 0.6667, 0.4167], ["Ga", 0.8333, 1.0, 0.4167], ["Ga", 0.6667, 0.1667, 0.4167], ["Ga", 0.8333, 0.5, 0.4167], ["Ga", 0.0, 0.8333, 0.4167], ["Ga", 1.0, 0.3333, 0.4167], ["N", 0.0, 0.5, 0.4036], ["N", 0.1667, 0.8333, 0.4036], ["N", 0.0, 0.0, 0.4036], ["N", 0.1667, 0.3333, 0.4036], ["N", 0.3333, 0.6667, 0.4036], ["N", 0.3333, 0.1667, 0.4036], ["N", 0.5, 0.5, 0.4036], ["N", 0.6667, 0.8333, 0.4036], ["N", 0.5, 0.0, 0.4036], ["N", 0.6667, 0.3333, 0.4036], ["N", 0.8333, 0.6667, 0.4036], ["N", 0.8333, 0.1667, 0.4036], ["Ga", 0.0, 0.5, 0.3633], ["Ga", 0.1667, 0.8333, 0.3633], ["Ga", 0.0, 0.0, 0.3633], ["Ga", 0.1667, 0.3333, 0.3633], ["Ga", 0.3333, 0.6667, 0.3633], ["Ga", 0.3333, 0.1667, 0.3633], ["Ga", 0.5, 0.5, 0.3633], ["Ga", 0.6667, 0.8333, 0.3633], ["Ga", 0.5, 0.0, 0.3633], ["Ga", 0.6667, 0.3333, 0.3633], ["Ga", 0.8333, 0.6667, 0.3633], ["Ga", 0.8333, 0.1667, 0.3633], ["N", 0.1667, 0.6667, 0.3502], ["N", 0.3333, 1.0, 0.3502], ["N", 0.1667, 0.1667, 0.3502], ["N", 0.3333, 0.5, 0.3502], ["N", 0.5, 0.8333, 0.3502], ["N", 0.5, 0.3333, 0.3502], ["N", 0.6667, 0.6667, 0.3502], ["N", 0.8333, 1.0, 0.3502], ["N", 0.6667, 0.1667, 0.3502], ["N", 0.8333, 0.5, 0.3502], ["N", 0.0, 0.8333, 0.3502], ["N", 1.0, 0.3333, 0.3502], ["H", 0.3333, 1.0, 0.3292], ["H", 0.1667, 0.1667, 0.3292], ["H", 0.3333, 0.5, 0.3292], ["H", 0.5, 0.8333, 0.3292], ["H", 0.6667, 0.6667, 0.3292], ["H", 0.6667, 0.1667, 0.3292], ["H", 0.8333, 0.5, 0.3292], ["H", 0.0, 0.8333, 0.3292], ["H", 1.0, 0.3333, 0.3292], ["Ga", 0.003, 0.5087, 0.9943], ["Ga", 0.1682, 0.8334, 0.0099], ["Ga", 0.0019, 0.0034, 0.0124], ["Ga", 0.1812, 0.3343, 0.9958], ["Ga", 0.3367, 0.6639, 0.999], ["Ga", 0.3341, 0.1685, 0.0078], ["Ga", 0.5128, 0.5091, 0.9952], ["Ga", 0.6712, 0.8434, 0.999], ["Ga", 0.5002, 0.002, 0.0009], ["Ga", 0.6727, 0.3365, 0.0058], ["Ga", 0.8391, 0.6857, 0.9972], ["Ga", 0.8523, 0.1775, 0.9946], ["N", 0.1693, 0.6669, 0.0128], ["N", 0.3344, 0.0025, 0.0154], ["N", 0.17, 0.1703, 0.0158], ["N", 0.3428, 0.5004, 0.0119], ["N", 0.5005, 0.8357, 0.013], ["N", 0.5032, 0.3354, 0.0126], ["N", 0.6726, 0.6766, 0.0123], ["N", 0.8369, 0.0085, 0.0136], ["N", 0.6759, 0.1692, 0.0115], ["N", 0.8362, 0.5108, 0.0109], ["N", 0.0031, 0.8358, 0.0158], ["N", 0.0123, 0.3442, 0.0103], ["Ga", 0.167, 0.662, 0.054], ["Ga", 0.3355, 0.0007, 0.0562], ["Ga", 0.1685, 0.1709, 0.0563], ["Ga", 0.3347, 0.4996, 0.0522], ["Ga", 0.4995, 0.832, 0.0532], ["Ga", 0.5019, 0.337, 0.0546], ["Ga", 0.6667, 0.6676, 0.0524], ["Ga", 0.8285, 0.0008, 0.0545], ["Ga", 0.669, 0.1659, 0.0534], ["Ga", 0.8368, 0.5036, 0.053], ["Ga", 0.9978, 0.8303, 0.0565], ["Ga", 0.002, 0.3348, 0.0512], ["N", 0.0, 0.5, 0.0666], ["N", 0.1667, 0.8333, 0.0666], ["N", 0.0, 0.0, 0.0666], ["N", 0.1667, 0.3333, 0.0666], ["N", 0.3333, 0.6667, 0.0666], ["N", 0.3333, 0.1667, 0.0666], ["N", 0.5, 0.5, 0.0666], ["N", 0.6667, 0.8333, 0.0666], ["N", 0.5, 0.0, 0.0666], ["N", 0.6667, 0.3333, 0.0666], ["N", 0.8333, 0.6667, 0.0666], ["N", 0.8333, 0.1667, 0.0666], ["Ga", 0.0, 0.5, 0.1068], ["Ga", 0.1667, 0.8333, 0.1068], ["Ga", 0.0, 0.0, 0.1068], ["Ga", 0.1667, 0.3333, 0.1068], ["Ga", 0.3333, 0.6667, 0.1068], ["Ga", 0.3333, 0.1667, 0.1068], ["Ga", 0.5, 0.5, 0.1068], ["Ga", 0.6667, 0.8333, 0.1068], ["Ga", 0.5, 0.0, 0.1068], ["Ga", 0.6667, 0.3333, 0.1068], ["Ga", 0.8333, 0.6667, 0.1068], ["Ga", 0.8333, 0.1667, 0.1068], ["N", 0.1667, 0.6667, 0.12], ["N", 0.3333, 1.0, 0.12], ["N", 0.1667, 0.1667, 0.12], ["N", 0.3333, 0.5, 0.12], ["N", 0.5, 0.8333, 0.12], ["N", 0.5, 0.3333, 0.12], ["N", 0.6667, 0.6667, 0.12], ["N", 0.8333, 1.0, 0.12], ["N", 0.6667, 0.1667, 0.12], ["N", 0.8333, 0.5, 0.12], ["N", 0.0, 0.8333, 0.12], ["N", 1.0, 0.3333, 0.12], ["Ga", 0.1667, 0.6667, 0.1602], ["Ga", 0.3333, 1.0, 0.1602], ["Ga", 0.1667, 0.1667, 0.1602], ["Ga", 0.3333, 0.5, 0.1602], ["Ga", 0.5, 0.8333, 0.1602], ["Ga", 0.5, 0.3333, 0.1602], ["Ga", 0.6667, 0.6667, 0.1602], ["Ga", 0.8333, 1.0, 0.1602], ["Ga", 0.6667, 0.1667, 0.1602], ["Ga", 0.8333, 0.5, 0.1602], ["Ga", 0.0, 0.8333, 0.1602], ["Ga", 1.0, 0.3333, 0.1602], ["N", 0.0, 0.5, 0.1734], ["N", 0.1667, 0.8333, 0.1734], ["N", 0.0, 0.0, 0.1734], ["N", 0.1667, 0.3333, 0.1734], ["N", 0.3333, 0.6667, 0.1734], ["N", 0.3333, 0.1667, 0.1734], ["N", 0.5, 0.5, 0.1734], ["N", 0.6667, 0.8333, 0.1734], ["N", 0.5, 0.0, 0.1734], ["N", 0.6667, 0.3333, 0.1734], ["N", 0.8333, 0.6667, 0.1734], ["N", 0.8333, 0.1667, 0.1734], ["Ga", 0.0, 0.5, 0.2136], ["Ga", 0.1667, 0.8333, 0.2136], ["Ga", 0.0, 0.0, 0.2136], ["Ga", 0.1667, 0.3333, 0.2136], ["Ga", 0.3333, 0.6667, 0.2136], ["Ga", 0.3333, 0.1667, 0.2136], ["Ga", 0.5, 0.5, 0.2136], ["Ga", 0.6667, 0.8333, 0.2136], ["Ga", 0.5, 0.0, 0.2136], ["Ga", 0.6667, 0.3333, 0.2136], ["Ga", 0.8333, 0.6667, 0.2136], ["Ga", 0.8333, 0.1667, 0.2136], ["N", 0.1667, 0.6667, 0.2268], ["N", 0.3333, 1.0, 0.2268], ["N", 0.1667, 0.1667, 0.2268], ["N", 0.3333, 0.5, 0.2268], ["N", 0.5, 0.8333, 0.2268], ["N", 0.5, 0.3333, 0.2268], ["N", 0.6667, 0.6667, 0.2268], ["N", 0.8333, 1.0, 0.2268], ["N", 0.6667, 0.1667, 0.2268], ["N", 0.8333, 0.5, 0.2268], ["N", 0.0, 0.8333, 0.2268], ["N", 1.0, 0.3333, 0.2268], ["H", 0.3333, 1.0, 0.2478], ["H", 0.1667, 0.1667, 0.2478], ["H", 0.3333, 0.5, 0.2478], ["H", 0.5, 0.8333, 0.2478], ["H", 0.6667, 0.6667, 0.2478], ["H", 0.6667, 0.1667, 0.2478], ["H", 0.8333, 0.5, 0.2478], ["H", 0.0, 0.8333, 0.2478], ["H", 1.0, 0.3333, 0.2478], ["La", 0.3948, 0.6745, 0.7081], ["Y", 0.9872, 0.7929, 0.6368], ["O", 0.8607, 0.8022, 0.8369], ["N", 0.3945, 0.332, 0.6103], ["O", 0.2231, 0.0429, 0.9335], ["La", 0.9169, 0.417, 0.6364], ["O", 0.1828, 0.0608, 0.8387], ["O", 0.0365, 0.6697, 0.8323], ["O", 0.7179, 0.9257, 0.8646], ["Y", 0.0814, 0.3599, 0.6964], ["O", 0.3057, 0.9327, 0.7969], ["O", 0.613, 0.4839, 0.7302], ["O", 0.1383, 0.5411, 0.7252], ["Y", 0.8982, 0.157, 0.8794], ["Y", 0.719, 0.9503, 0.6903], ["O", 0.2133, 0.91, 0.6603], ["O", 0.2788, 0.406, 0.7222], ["O", 0.2255, 0.8191, 0.8939], ["O", 0.282, 0.866, 0.7337], ["Y", 0.3968, 0.2884, 0.9398], ["N", 0.5622, 0.7005, 0.7912], ["O", 0.4943, 0.5099, 0.6704], ["N", 0.4799, 0.2246, 0.6706], ["Y", 0.4151, 0.329, 0.7057], ["O", 0.7244, 0.5345, 0.7893], ["O", 0.6158, 0.2855, 0.9318], ["O", 0.4619, 0.013, 0.965], ["O", 0.9012, 0.1005, 0.7171], ["Y", 0.1928, 0.439, 0.7625], ["La", 0.998, 0.0233, 0.9468], ["Y", 0.7074, 0.3021, 0.6933], ["Y", 0.0275, 0.0136, 0.7374], ["O", 0.328, 0.6575, 0.961], ["La", 0.0812, 0.5832, 0.8734], ["Y", 0.3716, 0.0038, 0.6965], ["Y", 0.7931, 0.8005, 0.8795], ["N", 0.8025, 0.5006, 0.6687], ["O", 0.7831, 0.6522, 0.6166], ["La", 0.2365, 0.0479, 0.8841], ["N", 0.8273, 0.5145, 0.8834], ["La", 0.2711, 0.8287, 0.9408], ["N", 0.0767, 0.0042, 0.6168], ["La", 0.7755, 0.6733, 0.6964], ["O", 0.2394, 0.1073, 0.7217], ["O", 0.5773, 0.6638, 0.8969], ["La", 0.9272, 0.349, 0.8139], ["O", 0.1563, 0.2635, 0.6637], ["La", 0.4852, 0.885, 0.8754], ["N", 0.7168, 0.2094, 0.7904], ["Y", 0.6971, 0.6858, 0.7567], ["Y", 0.6595, 0.3509, 0.7608], ["O", 0.1167, 0.0248, 0.7793], ["N", 0.9387, 0.1703, 0.8347], ["O", 0.8922, 0.1936, 0.6159], ["N", 0.011, 0.2398, 0.7738], ["La", 0.7977, 0.5318, 0.9378], ["Y", 0.3573, 0.6868, 0.81], ["Y", 0.42, 0.4978, 0.8713], ["Y", 0.9787, 0.0975, 0.6428], ["O", 0.9545, 0.9947, 0.9003], ["O", 0.3903, 0.3075, 0.8952], ["La", 0.3222, 0.7812, 0.6413], ["Y", 0.6188, 0.4449, 0.6402], ["O", 0.7087, 0.3471, 0.6141], ["O", 0.7004, 0.1304, 0.896], ["Y", 0.1026, 0.8784, 0.8138], ["O", 0.8235, 0.3529, 0.7333], ["O", 0.8894, 0.7557, 0.9616], ["N", 0.9252, 0.7727, 0.7372], ["Y", 0.0932, 0.6839, 0.7456], ["O", 0.8603, 0.8924, 0.6662], ["N", 0.2761, 0.4287, 0.8076], ["O", 0.6791, 0.8739, 0.9616], ["N", 0.8751, 0.1732, 0.956], ["Y", 0.1255, 0.1949, 0.8102], ["O", 0.5211, 0.9072, 0.8261], ["Y", 0.6521, 0.0782, 0.9397], ["N", 0.9957, 0.5307, 0.956], ["Y", 0.3204, 0.4532, 0.6426], ["O", 0.3335, 0.6416, 0.8572], ["Y", 0.4913, 0.4688, 0.8028], ["O", 0.5708, 0.4939, 0.8446], ["N", 0.6433, 0.7732, 0.7178], ["Y", 0.631, 0.2824, 0.8866], ["O", 0.2211, 0.548, 0.6687], ["O", 0.1674, 0.6081, 0.7814], ["N", 0.4823, 0.8839, 0.6825], ["O", 0.0572, 0.3703, 0.8966], ["La", 0.5016, 0.1082, 0.818], ["Y", 0.3283, 0.0607, 0.7591], ["O", 0.5185, 0.1808, 0.7291], ["Y", 0.0614, 0.3762, 0.9412], ["N", 0.0715, 0.6698, 0.6112], ["Y", 0.8016, 0.5776, 0.8332], ["O", 0.8705, 0.2654, 0.6741], ["O", 0.4564, 0.0921, 0.8665], ["N", 0.5498, 0.5076, 0.9575], ["O", 0.4828, 0.8653, 0.922], ["N", 0.1938, 0.2803, 0.9591], ["O", 0.4572, 0.2551, 0.7855], ["La", 0.7368, 0.9306, 0.8175], ["O", 0.3572, 0.6265, 0.6132], ["Y", 0.3297, 0.1095, 0.6357], ["Y", 0.5239, 0.6924, 0.9402], ["Y", 0.8197, 0.1749, 0.7517], ["O", 0.4303, 0.9946, 0.6159], ["N", 0.8272, 0.4169, 0.8598]]}, "structure_after_r2scan": {"lattice_angstrom": [[9.567, 5.524, 0.0], [-9.567, 5.524, 0.0], [0.0, 0.0, 48.633]], "sites_fractional": [["Ga", 0.0141, 0.5341, 0.5778], ["Ga", 0.1553, 0.8177, 0.5797], ["Ga", 0.0109, 0.9971, 0.5803], ["Ga", 0.1634, 0.3333, 0.571], ["Ga", 0.3383, 0.6599, 0.577], ["Ga", 0.3384, 0.189, 0.5764], ["Ga", 0.4841, 0.4752, 0.5785], ["Ga", 0.6667, 0.8322, 0.5711], ["Ga", 0.4864, 0.0006, 0.58], ["Ga", 0.675, 0.3315, 0.5765], ["Ga", 0.8213, 0.6583, 0.5793], ["Ga", 0.8391, 0.1694, 0.5794], ["N", 0.1847, 0.675, 0.5614], ["N", 0.3207, 0.0035, 0.5657], ["N", 0.1628, 0.167, 0.5626], ["N", 0.3339, 0.4949, 0.5622], ["N", 0.4998, 0.837, 0.5653], ["N", 0.5126, 0.3332, 0.5612], ["N", 0.6528, 0.6567, 0.5648], ["N", 0.8394, 0.9999, 0.5657], ["N", 0.6656, 0.1574, 0.5655], ["N", 0.8363, 0.5032, 0.5635], ["N", 0.9919, 0.8247, 0.5646], ["N", 0.0006, 0.3463, 0.5653], ["Ga", 0.1685, 0.668, 0.5228], ["Ga", 0.3303, 0.9998, 0.525], ["Ga", 0.1661, 0.1649, 0.5228], ["Ga", 0.3349, 0.5008, 0.5225], ["Ga", 0.498, 0.8345, 0.5238], ["Ga", 0.5019, 0.3334, 0.5225], ["Ga", 0.6653, 0.6631, 0.5238], ["Ga", 0.8366, 0.0019, 0.5241], ["Ga", 0.6657, 0.1648, 0.5247], ["Ga", 0.8336, 0.5007, 0.5238], ["Ga", 0.9991, 0.8318, 0.5247], ["Ga", 0.9987, 0.3361, 0.5239], ["N", 0.0, 0.5, 0.5104], ["N", 0.1667, 0.8333, 0.5104], ["N", 0.0, 0.0, 0.5104], ["N", 0.1667, 0.3333, 0.5104], ["N", 0.3333, 0.6667, 0.5104], ["N", 0.3333, 0.1667, 0.5104], ["N", 0.5, 0.5, 0.5104], ["N", 0.6667, 0.8333, 0.5104], ["N", 0.5, 0.0, 0.5104], ["N", 0.6667, 0.3333, 0.5104], ["N", 0.8333, 0.6667, 0.5104], ["N", 0.8333, 0.1667, 0.5104], ["Ga", 0.0, 0.5, 0.4701], ["Ga", 0.1667, 0.8333, 0.4701], ["Ga", 0.0, 0.0, 0.4701], ["Ga", 0.1667, 0.3333, 0.4701], ["Ga", 0.3333, 0.6667, 0.4701], ["Ga", 0.3333, 0.1667, 0.4701], ["Ga", 0.5, 0.5, 0.4701], ["Ga", 0.6667, 0.8333, 0.4701], ["Ga", 0.5, 0.0, 0.4701], ["Ga", 0.6667, 0.3333, 0.4701], ["Ga", 0.8333, 0.6667, 0.4701], ["Ga", 0.8333, 0.1667, 0.4701], ["N", 0.1667, 0.6667, 0.457], ["N", 0.3333, 1.0, 0.457], ["N", 0.1667, 0.1667, 0.457], ["N", 0.3333, 0.5, 0.457], ["N", 0.5, 0.8333, 0.457], ["N", 0.5, 0.3333, 0.457], ["N", 0.6667, 0.6667, 0.457], ["N", 0.8333, 1.0, 0.457], ["N", 0.6667, 0.1667, 0.457], ["N", 0.8333, 0.5, 0.457], ["N", 0.0, 0.8333, 0.457], ["N", 1.0, 0.3333, 0.457], ["Ga", 0.1667, 0.6667, 0.4167], ["Ga", 0.3333, 1.0, 0.4167], ["Ga", 0.1667, 0.1667, 0.4167], ["Ga", 0.3333, 0.5, 0.4167], ["Ga", 0.5, 0.8333, 0.4167], ["Ga", 0.5, 0.3333, 0.4167], ["Ga", 0.6667, 0.6667, 0.4167], ["Ga", 0.8333, 1.0, 0.4167], ["Ga", 0.6667, 0.1667, 0.4167], ["Ga", 0.8333, 0.5, 0.4167], ["Ga", 0.0, 0.8333, 0.4167], ["Ga", 1.0, 0.3333, 0.4167], ["N", 0.0, 0.5, 0.4036], ["N", 0.1667, 0.8333, 0.4036], ["N", 0.0, 0.0, 0.4036], ["N", 0.1667, 0.3333, 0.4036], ["N", 0.3333, 0.6667, 0.4036], ["N", 0.3333, 0.1667, 0.4036], ["N", 0.5, 0.5, 0.4036], ["N", 0.6667, 0.8333, 0.4036], ["N", 0.5, 0.0, 0.4036], ["N", 0.6667, 0.3333, 0.4036], ["N", 0.8333, 0.6667, 0.4036], ["N", 0.8333, 0.1667, 0.4036], ["Ga", 0.0, 0.5, 0.3633], ["Ga", 0.1667, 0.8333, 0.3633], ["Ga", 0.0, 0.0, 0.3633], ["Ga", 0.1667, 0.3333, 0.3633], ["Ga", 0.3333, 0.6667, 0.3633], ["Ga", 0.3333, 0.1667, 0.3633], ["Ga", 0.5, 0.5, 0.3633], ["Ga", 0.6667, 0.8333, 0.3633], ["Ga", 0.5, 0.0, 0.3633], ["Ga", 0.6667, 0.3333, 0.3633], ["Ga", 0.8333, 0.6667, 0.3633], ["Ga", 0.8333, 0.1667, 0.3633], ["N", 0.1667, 0.6667, 0.3502], ["N", 0.3333, 1.0, 0.3502], ["N", 0.1667, 0.1667, 0.3502], ["N", 0.3333, 0.5, 0.3502], ["N", 0.5, 0.8333, 0.3502], ["N", 0.5, 0.3333, 0.3502], ["N", 0.6667, 0.6667, 0.3502], ["N", 0.8333, 1.0, 0.3502], ["N", 0.6667, 0.1667, 0.3502], ["N", 0.8333, 0.5, 0.3502], ["N", 0.0, 0.8333, 0.3502], ["N", 1.0, 0.3333, 0.3502], ["H", 0.3333, 1.0, 0.3292], ["H", 0.1667, 0.1667, 0.3292], ["H", 0.3333, 0.5, 0.3292], ["H", 0.5, 0.8333, 0.3292], ["H", 0.6667, 0.6667, 0.3292], ["H", 0.6667, 0.1667, 0.3292], ["H", 0.8333, 0.5, 0.3292], ["H", 0.0, 0.8333, 0.3292], ["H", 1.0, 0.3333, 0.3292], ["Ga", 0.0005, 0.509, 0.9941], ["Ga", 0.1681, 0.8446, 0.001], ["Ga", 0.9993, 0.001, 0.0124], ["Ga", 0.1763, 0.3277, 0.9958], ["Ga", 0.3285, 0.6597, 0.9993], ["Ga", 0.3221, 0.1524, 0.0005], ["Ga", 0.5058, 0.4991, 0.9955], ["Ga", 0.6651, 0.8369, 0.9989], ["Ga", 0.4925, 0.9963, 0.0013], ["Ga", 0.6646, 0.3317, 0.0056], ["Ga", 0.8351, 0.6819, 0.9972], ["Ga", 0.8457, 0.1722, 0.9947], ["N", 0.1648, 0.6697, 0.012], ["N", 0.3354, 0.0007, 0.0167], ["N", 0.167, 0.1672, 0.0157], ["N", 0.3372, 0.4966, 0.0118], ["N", 0.4967, 0.8305, 0.013], ["N", 0.4945, 0.3277, 0.0127], ["N", 0.6669, 0.6708, 0.0121], ["N", 0.8316, 0.0029, 0.0133], ["N", 0.6713, 0.1656, 0.0114], ["N", 0.8311, 0.5063, 0.0108], ["N", 0.9983, 0.8326, 0.0155], ["N", 0.0076, 0.3405, 0.01], ["Ga", 0.1665, 0.6661, 0.0523], ["Ga", 0.3338, 0.0001, 0.0551], ["Ga", 0.1702, 0.171, 0.0552], ["Ga", 0.334, 0.4992, 0.0519], ["Ga", 0.4985, 0.8317, 0.0529], ["Ga", 0.498, 0.3335, 0.0533], ["Ga", 0.6661, 0.6667, 0.0521], ["Ga", 0.8285, 0.0004, 0.054], ["Ga", 0.6677, 0.1651, 0.0529], ["Ga", 0.8357, 0.5028, 0.0525], ["Ga", 0.9998, 0.8296, 0.0552], ["Ga", 0.0022, 0.3352, 0.0507], ["N", 0.0, 0.5, 0.0666], ["N", 0.1667, 0.8333, 0.0666], ["N", 0.0, 0.0, 0.0666], ["N", 0.1667, 0.3333, 0.0666], ["N", 0.3333, 0.6667, 0.0666], ["N", 0.3333, 0.1667, 0.0666], ["N", 0.5, 0.5, 0.0666], ["N", 0.6667, 0.8333, 0.0666], ["N", 0.5, 0.0, 0.0666], ["N", 0.6667, 0.3333, 0.0666], ["N", 0.8333, 0.6667, 0.0666], ["N", 0.8333, 0.1667, 0.0666], ["Ga", 0.0, 0.5, 0.1068], ["Ga", 0.1667, 0.8333, 0.1068], ["Ga", 0.0, 0.0, 0.1068], ["Ga", 0.1667, 0.3333, 0.1068], ["Ga", 0.3333, 0.6667, 0.1068], ["Ga", 0.3333, 0.1667, 0.1068], ["Ga", 0.5, 0.5, 0.1068], ["Ga", 0.6667, 0.8333, 0.1068], ["Ga", 0.5, 0.0, 0.1068], ["Ga", 0.6667, 0.3333, 0.1068], ["Ga", 0.8333, 0.6667, 0.1068], ["Ga", 0.8333, 0.1667, 0.1068], ["N", 0.1667, 0.6667, 0.12], ["N", 0.3333, 1.0, 0.12], ["N", 0.1667, 0.1667, 0.12], ["N", 0.3333, 0.5, 0.12], ["N", 0.5, 0.8333, 0.12], ["N", 0.5, 0.3333, 0.12], ["N", 0.6667, 0.6667, 0.12], ["N", 0.8333, 1.0, 0.12], ["N", 0.6667, 0.1667, 0.12], ["N", 0.8333, 0.5, 0.12], ["N", 0.0, 0.8333, 0.12], ["N", 1.0, 0.3333, 0.12], ["Ga", 0.1667, 0.6667, 0.1602], ["Ga", 0.3333, 1.0, 0.1602], ["Ga", 0.1667, 0.1667, 0.1602], ["Ga", 0.3333, 0.5, 0.1602], ["Ga", 0.5, 0.8333, 0.1602], ["Ga", 0.5, 0.3333, 0.1602], ["Ga", 0.6667, 0.6667, 0.1602], ["Ga", 0.8333, 1.0, 0.1602], ["Ga", 0.6667, 0.1667, 0.1602], ["Ga", 0.8333, 0.5, 0.1602], ["Ga", 0.0, 0.8333, 0.1602], ["Ga", 1.0, 0.3333, 0.1602], ["N", 0.0, 0.5, 0.1734], ["N", 0.1667, 0.8333, 0.1734], ["N", 0.0, 0.0, 0.1734], ["N", 0.1667, 0.3333, 0.1734], ["N", 0.3333, 0.6667, 0.1734], ["N", 0.3333, 0.1667, 0.1734], ["N", 0.5, 0.5, 0.1734], ["N", 0.6667, 0.8333, 0.1734], ["N", 0.5, 0.0, 0.1734], ["N", 0.6667, 0.3333, 0.1734], ["N", 0.8333, 0.6667, 0.1734], ["N", 0.8333, 0.1667, 0.1734], ["Ga", 0.0, 0.5, 0.2136], ["Ga", 0.1667, 0.8333, 0.2136], ["Ga", 0.0, 0.0, 0.2136], ["Ga", 0.1667, 0.3333, 0.2136], ["Ga", 0.3333, 0.6667, 0.2136], ["Ga", 0.3333, 0.1667, 0.2136], ["Ga", 0.5, 0.5, 0.2136], ["Ga", 0.6667, 0.8333, 0.2136], ["Ga", 0.5, 0.0, 0.2136], ["Ga", 0.6667, 0.3333, 0.2136], ["Ga", 0.8333, 0.6667, 0.2136], ["Ga", 0.8333, 0.1667, 0.2136], ["N", 0.1667, 0.6667, 0.2268], ["N", 0.3333, 1.0, 0.2268], ["N", 0.1667, 0.1667, 0.2268], ["N", 0.3333, 0.5, 0.2268], ["N", 0.5, 0.8333, 0.2268], ["N", 0.5, 0.3333, 0.2268], ["N", 0.6667, 0.6667, 0.2268], ["N", 0.8333, 1.0, 0.2268], ["N", 0.6667, 0.1667, 0.2268], ["N", 0.8333, 0.5, 0.2268], ["N", 0.0, 0.8333, 0.2268], ["N", 1.0, 0.3333, 0.2268], ["H", 0.3333, 1.0, 0.2478], ["H", 0.1667, 0.1667, 0.2478], ["H", 0.3333, 0.5, 0.2478], ["H", 0.5, 0.8333, 0.2478], ["H", 0.6667, 0.6667, 0.2478], ["H", 0.6667, 0.1667, 0.2478], ["H", 0.8333, 0.5, 0.2478], ["H", 0.0, 0.8333, 0.2478], ["H", 1.0, 0.3333, 0.2478], ["La", 0.3745, 0.6857, 0.7163], ["Y", 0.9715, 0.7902, 0.6378], ["O", 0.8329, 0.7798, 0.8358], ["N", 0.383, 0.3268, 0.6093], ["O", 0.2053, 0.0303, 0.93], ["La", 0.9109, 0.4123, 0.6382], ["O", 0.1536, 0.0392, 0.8373], ["O", 0.0089, 0.647, 0.831], ["O", 0.6933, 0.9031, 0.8643], ["Y", 0.0675, 0.354, 0.6962], ["O", 0.2701, 0.9074, 0.7951], ["O", 0.5867, 0.4605, 0.7292], ["O", 0.1073, 0.5249, 0.7244], ["Y", 0.8754, 0.1349, 0.8794], ["Y", 0.6931, 0.9224, 0.6897], ["O", 0.1949, 0.8982, 0.6594], ["O", 0.2593, 0.3982, 0.7217], ["O", 0.2029, 0.7971, 0.8926], ["O", 0.2597, 0.841, 0.7331], ["Y", 0.3827, 0.2716, 0.94], ["N", 0.523, 0.6685, 0.789], ["O", 0.4808, 0.4893, 0.6691], ["N", 0.4608, 0.2071, 0.6695], ["Y", 0.3882, 0.3134, 0.7046], ["O", 0.6914, 0.5069, 0.7885], ["O", 0.5996, 0.2752, 0.9315], ["O", 0.4546, 0.9941, 0.9647], ["O", 0.8645, 0.0677, 0.7169], ["Y", 0.1639, 0.4158, 0.7624], ["La", 0.9924, 0.0065, 0.9465], ["Y", 0.6834, 0.2718, 0.6923], ["Y", 0.9953, 0.9878, 0.7365], ["O", 0.3161, 0.6436, 0.9613], ["La", 0.0566, 0.5622, 0.8729], ["Y", 0.3442, 0.989, 0.697], ["Y", 0.7729, 0.781, 0.8792], ["N", 0.7824, 0.4748, 0.6691], ["O", 0.7726, 0.6421, 0.6161], ["La", 0.2179, 0.032, 0.883], ["N", 0.8011, 0.4951, 0.8815], ["La", 0.2552, 0.8102, 0.9406], ["N", 0.0613, 0.999, 0.6176], ["La", 0.7486, 0.6441, 0.697], ["O", 0.2082, 0.0838, 0.7204], ["O", 0.562, 0.6424, 0.8971], ["La", 0.8903, 0.3248, 0.8146], ["O", 0.1528, 0.2525, 0.665], ["La", 0.4591, 0.8612, 0.8752], ["N", 0.6845, 0.1841, 0.7898], ["Y", 0.6683, 0.6592, 0.7568], ["Y", 0.6286, 0.3236, 0.76], ["O", 0.0827, 0.9985, 0.7781], ["N", 0.9065, 0.1475, 0.834], ["O", 0.8971, 0.1931, 0.6154], ["N", 0.9824, 0.2145, 0.7723], ["La", 0.7801, 0.5169, 0.9374], ["Y", 0.3255, 0.6562, 0.8103], ["Y", 0.401, 0.4772, 0.8723], ["Y", 0.9662, 0.0936, 0.6452], ["O", 0.9338, 0.9758, 0.8995], ["O", 0.3736, 0.2874, 0.8945], ["La", 0.3023, 0.7642, 0.643], ["Y", 0.6043, 0.4265, 0.6402], ["O", 0.7004, 0.3365, 0.6136], ["O", 0.6799, 0.1101, 0.896], ["Y", 0.069, 0.855, 0.8133], ["O", 0.7892, 0.3191, 0.7323], ["O", 0.873, 0.7436, 0.9608], ["N", 0.8983, 0.7465, 0.737], ["Y", 0.0649, 0.6648, 0.7465], ["O", 0.8449, 0.8759, 0.6654], ["N", 0.2433, 0.4019, 0.8062], ["O", 0.6635, 0.86, 0.9612], ["N", 0.8614, 0.1587, 0.9561], ["Y", 0.0915, 0.17, 0.8092], ["O", 0.4891, 0.8787, 0.8253], ["Y", 0.6386, 0.0512, 0.9398], ["N", 0.9817, 0.5182, 0.9555], ["Y", 0.3077, 0.4433, 0.643], ["O", 0.3093, 0.6154, 0.8574], ["Y", 0.4588, 0.4406, 0.802], ["O", 0.541, 0.4719, 0.8433], ["N", 0.6167, 0.7518, 0.7182], ["Y", 0.61, 0.2614, 0.8867], ["O", 0.1793, 0.5227, 0.6646], ["O", 0.1427, 0.5866, 0.7805], ["N", 0.4573, 0.867, 0.6841], ["O", 0.0321, 0.349, 0.8964], ["La", 0.4685, 0.0793, 0.8171], ["Y", 0.2945, 0.039, 0.7589], ["O", 0.4864, 0.1572, 0.7281], ["Y", 0.0434, 0.3592, 0.9413], ["N", 0.0639, 0.6681, 0.6106], ["Y", 0.7723, 0.5541, 0.8329], ["O", 0.8566, 0.2428, 0.6728], ["O", 0.4378, 0.0726, 0.8653], ["N", 0.5379, 0.4933, 0.9576], ["O", 0.4657, 0.8419, 0.9212], ["N", 0.1822, 0.2704, 0.9588], ["O", 0.4244, 0.2298, 0.784], ["La", 0.708, 0.909, 0.8177], ["O", 0.3523, 0.6225, 0.6136], ["Y", 0.3154, 0.0954, 0.6353], ["Y", 0.509, 0.6747, 0.9406], ["Y", 0.788, 0.145, 0.7519], ["O", 0.4175, 0.9777, 0.6157], ["N", 0.8027, 0.3978, 0.859]]}, "definitions": "The barrier for holes is the channel's valence edge less the insulator's, and that for electrons is the insulator's conduction edge less the channel's. By our own rule, the glass's valence edge passes over one filled level for every 20 anions, which in oxides usually puts it 0.2 to 0.7 eV under the highest, and with nitrogen can put it further. Its conduction edge passes over up to as many empty levels that are spread over fewer than ten atoms.", "run_times": ["r²SCAN and HSE06 on the channel's crystal (4 atoms): 11 s on 16 vCPUs (Intel Xeon).", "melt, quench and vibrations of the glass with PET-MAD, 6 runs (99 atoms): 1,028 to 2,848 s each on 4 vCPUs (AMD EPYC, Intel Xeon).", "r²SCAN relaxation of the glass in the DFT code, 6 runs (99 atoms): 327 to 787 s each on 16 vCPUs (AMD EPYC, Intel Xeon).", "levels of the glass in the DFT code, once with HSE06 and twice with dielectric-dependent PBE0, 6 runs (99 atoms): 274 to 554 s each on 16 vCPUs (AMD EPYC, Intel Xeon).", "melt and quench of the insulator on the channel with PET-MAD, 10 runs (275 atoms): 1,090 to 7,419 s each on 16 vCPUs (AMD EPYC).", "r²SCAN relaxation of the stack in the DFT code, 10 runs (365 atoms): 474 to 1,886 s each on 16 vCPUs (AMD EPYC, Intel Xeon)."]}